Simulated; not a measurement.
{"formula": "Sc6Cu5Au", "space_group": "Cmmm", "property": "plasma frequency and Fermi velocity", "method": {"name": "r²SCAN", "program": "The DFT code and BoltzTraP2 26.3.1", "known_error": "In our tests on 28 metals, its plasma frequencies missed the measured ones by 13% in the median and were mostly too high, most of all in the magnets Fe and FeSn, at 1.7 and 2.6 times the measured."}, "notes": ["BoltzTraP2 interpolated the bands from 1134 irreducible k-points. The sums over the Fermi surface are at 300 K, without spin–orbit coupling. The plasma frequency is Drude's, unscreened. All electrons are taken to have one mean free path λ, which isn't calculated. Correlations that make electrons heavier are left out."], "structure": {"cell": {"a": 4.606, "b": 13.813, "c": 6.555}, "sites": [["Sc", "4k", 0, 0, 0.2441], ["Sc", "8n", 0, 0.3305, 0.2464], ["Cu", "2b", 0.5, 0, 0], ["Cu", "4i", 0, 0.1629, 0], ["Cu", "4j", 0, 0.1684, 0.5], ["Au", "2c", 0.5, 0, 0.5]], "relaxed_in": "r²SCAN", "starting_structure": "a calculated one from the Alexandria database"}, "values": {"plasma_frequency_eV": 4.35, "rms_fermi_velocity_1e5_m_per_s": 4.54, "resistivity_times_mean_free_path_1e-16_ohm_m2": 12.6, "lowest_plasma_frequency_eV": 4.1, "highest_plasma_frequency_eV": 4.7, "resistivity_times_mean_free_path_along_best_axis_1e-16_ohm_m2": 11.3, "resistivity_times_mean_free_path_along_worst_axis_1e-16_ohm_m2": 13.5}, "ground_state": {"method": "r²SCAN", "program": "dft", "energy_above_hull_meV_per_atom": 5, "magnetic_order": "none"}, "notes_on_the_results": {"notes": ["The plasma frequency is 4.70 eV along c, 4.24 along b and 4.10 along a, with a root mean square of 4.35. On their own k-mesh, these sums have 0.61 states per eV and atom at the Fermi level.", "The resistivity times λ is 11.3 × 10⁻¹⁶ Ω m² along c, 13.0 along b and 13.5 along a, with a harmonic mean of 12.6."]}, "run_times": {"this_property": ["r²SCAN single point with band energies, 8 runs (12 atoms, 192 k-points): from 9 s (bands at 72 k-points) to 32 s (bands at 567 k-points) on 16 vCPUs (AMD EPYC), summing to 2.8 min.", "BoltzTraP2, band interpolation and Boltzmann transport, 4 runs (12 atoms, 10 bands): from 5 s (72 irreducible k-points) to 13 s (1,134 irreducible k-points) on 4 vCPUs (AMD EPYC), summing to 32 s.", "Together these used 47 vCPU-minutes."]}}